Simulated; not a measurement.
{"formula": "C9H9Cl2N3O3S", "space_group": "P-1", "property": "relaxed structure and formation energy", "method": {"name": "r²SCAN+rVV10", "program": "dft", "known_error": "On molecular and organic crystals with hydrogen in our tests, none with a Hubbard U, it put 14 formation energies 0.1 eV per atom below their measured enthalpies, and made volumes 5% too small, on average. Its competing phases and elements may have used any of our builds. Put on one zero, their energies agreed within 0.13 meV per atom in nine of ten, but about one magnetic run in fifty ended in another state."}, "notes": ["The hull is built from a list of measured and predicted phases of these elements, in the same method. Most of those were relaxed by a learned potential and then loosely by DFT, which in a few left the potential's cell as it was.", "The formation energy leaves out zero-point energy, which matters with so much hydrogen, and in our tests those of compounds rich in N–H bonds lay 0.06 to 0.19 eV per atom below their measured enthalpies.", "The cohesive energy is relative to free atoms, and not to free molecules.", "An organic compound can lie far above the hull and still keep, since its bonds change only over high barriers.", "The groups are judged by their atoms' distances, and leave out bonds to metals.", "A label such as C1 counts that element's sites, in the structure's order.", "The formation energy is relative to graphite, H₂ molecules, O₂ molecules, N₂ molecules, orthorhombic S₈ and Cl₂ molecules.", "Our list of phases has no other structure of this formula, so none was compared.", "In a crystal of molecules, the gap in r²SCAN+rVV10 was typically 35 to 45% narrower than by G₀W₀ in our tests."], "structure": {"cell": {"a": 5.26, "b": 8.195, "c": 13.822, "alpha": 93.25, "beta": 97.06, "gamma": 91.88}, "sites": [["C", "2i", -0.0013, 0.122, 0.1355], ["C", "2i", 0.0807, 0.7925, 0.154], ["C", "2i", 0.1013, 0.1263, 0.6056], ["C", "2i", 0.1139, 0.6548, 0.4155], ["C", "2i", 0.1394, 0.1595, 0.9024], ["C", "2i", 0.1794, 0.9939, 0.9107], ["C", "2i", 0.2223, 0.0752, 0.1902], ["C", "2i", 0.2618, 0.9091, 0.1991], ["C", "2i", 0.4078, 0.2021, 0.2423], ["H", "2i", 0.036, 0.7493, 0.872], ["H", "2i", 0.1414, -0.0017, 0.6097], ["H", "2i", 0.2268, 0.4958, 0.6135], ["H", "2i", 0.2666, 0.5705, 0.4285], ["H", "2i", 0.3016, 0.8903, 0.432], ["H", "2i", 0.349, 0.9553, 0.9544], ["H", "2i", 0.3913, 0.319, 0.2086], ["H", "2i", 0.4311, 0.8683, 0.2425], ["H", "2i", 0.393, 0.8334, 0.753], ["O", "2i", 0.0759, 0.2625, 0.3675], ["O", "2i", 0.4407, 0.0941, 0.4163], ["O", "2i", 0.4939, 0.6134, 0.5967], ["N", "2i", 0.1323, 0.3827, 0.6081], ["N", "2i", 0.1373, 0.8174, 0.4173], ["N", "2i", 0.2721, 0.2476, 0.6214], ["S", "2i", 0.3496, 0.2389, 0.3674], ["Cl", "2i", 0.1305, 0.588, 0.1699], ["Cl", "2i", 0.3588, 0.3024, 0.9638]], "relaxed_in": "r²SCAN+rVV10", "before_relaxation": {"source": "a measured one from the Crystallography Open Database", "space_group": "P-1", "cell": {"a": 5.243, "b": 8.297, "c": 14.566, "alpha": 94.33, "beta": 98.39, "gamma": 92.29}, "sites": [["C", "2i", 0.0022, 0.1156, 0.14], ["C", "2i", 0.0754, 0.7928, 0.1551], ["C", "2i", 0.1007, 0.133, 0.6058], ["C", "2i", 0.108, 0.656, 0.4174], ["C", "2i", 0.1357, 0.1603, 0.9029], ["C", "2i", 0.1715, 0.9984, 0.9095], ["C", "2i", 0.2178, 0.0722, 0.1963], ["C", "2i", 0.2533, 0.9085, 0.2035], ["C", "2i", 0.4029, 0.1996, 0.2505], ["H", "2i", 0.0266, 0.7752, 0.8647], ["H", "2i", 0.132, 0.035, 0.608], ["H", "2i", 0.197, 0.48, 0.611], ["H", "2i", 0.232, 0.592, 0.43], ["H", "2i", 0.257, 0.874, 0.433], ["H", "2i", 0.3146, 0.9657, 0.9478], ["H", "2i", 0.3882, 0.2993, 0.2199], ["H", "2i", 0.3979, 0.876, 0.2411], ["H", "2i", 0.4222, 0.8346, 0.7491], ["O", "2i", 0.0714, 0.2589, 0.3649], ["O", "2i", 0.4312, 0.0964, 0.4152], ["O", "2i", 0.4994, 0.6172, 0.5962], ["N", "2i", 0.1333, 0.3833, 0.6087], ["N", "2i", 0.1339, 0.8145, 0.4193], ["N", "2i", 0.2733, 0.2507, 0.6235], ["S", "2i", 0.3436, 0.237, 0.368], ["Cl", "2i", 0.1222, 0.5914, 0.1689], ["Cl", "2i", 0.3556, 0.3009, 0.9682]]}}, "values": {"formation_energy_eV_per_atom": -0.289, "energy_above_hull_meV_per_atom": 284, "cohesive_energy_eV_per_atom": 4.7, "band_gap_eV": 4.22, "gap_is_direct": false, "least_direct_gap_eV": 4.24, "density_g_per_cm3": 1.75, "volume_Å3_per_atom": 10.92, "magnetic_order": "none", "covalent_groups_of_non_metals_per_formula_unit": {"C7H5Cl2O3S": 1, "C2H4N3": 1}, "dimensions_of_bonding": 0, "is_polar": false, "nearest_neighbours_Å": {"H–N": 1.03, "C–H": 1.08, "C–N": 1.31, "C–C": 1.38, "O–S": 1.46, "C–Cl": 1.73}, "neighbours": {"C1, C6 and C8": "1 H at 1.08 Å and 2 C at 1.38 to 1.39 Å (C–C–C 120 to 121°)", "C2 and C5": "2 C at 1.39 Å (119 to 120° apart) and 1 Cl at 1.73 Å", "C3 and C4": "1 H at 1.08 Å and 2 N at 1.31 to 1.36 Å (N–C–N 106 to 111°)", "C7": "3 C (2 at 1.39 and 1 at 1.49 Å)", "C9": "2 H at 1.09 Å (109° apart), 1 C at 1.49 Å and 1 S at 1.80 Å (C–C–S 111°)", "H1, H2, H4, H6, H7, H8 and H9": "1 C at 1.08 to 1.09 Å", "H3": "1 N at 1.03 Å, facing 1 O at 1.72 Å (N–H···O 149°)", "H5": "1 N at 1.03 Å, facing 1 O at 1.84 Å (N–H···O 144°)", "O1, O2 and O3": "1 S at 1.46 to 1.47 Å", "N1": "1 H at 1.03 Å, 1 C at 1.32 Å and 1 N at 1.36 Å (C–N–N 112°)", "N2": "1 H at 1.03 Å and 2 C at 1.33 and 1.36 Å (C–N–C 107°)", "N3": "1 C at 1.31 Å and 1 N at 1.36 Å (C–N–N 104°)", "S": "3 O (2 at 1.46 and 1 at 1.47 Å) and 1 C at 1.80 Å", "Cl1 and Cl2": "1 C at 1.73 Å"}, "lowest_mixture_of_other_formulas": [{"formula": "NH4Cl", "space_group": "P-43m", "share_of_atoms": 0.444, "formation_energy_eV_per_atom": -0.706, "structure_is_from": "the Materials Project"}, {"formula": "C", "share_of_atoms": 0.259}, {"formula": "C3H3O3N3", "space_group": "C2/c", "share_of_atoms": 0.148, "formation_energy_eV_per_atom": -0.711, "structure_is_from": "the Materials Project"}, {"formula": "CO2", "space_group": "Pa-3", "share_of_atoms": 0.111, "formation_energy_eV_per_atom": -1.384, "structure_is_from": "the Materials Project"}, {"formula": "S", "share_of_atoms": 0.037}], "energy_above_that_mixture_meV_per_atom": 284}, "measured": ["Measured at an unlisted temperature: a = 5.243 Å, b = 8.297 Å, c = 14.566 Å, α = 94.33°, β = 98.39° and γ = 92.29° (Zhang et al., Acta Crystallographica E, 2012; COD 2233242). The relaxed volume is 5.5% smaller. In the measured cell, the relaxed fractional coordinates put every atom but H within 0.13 Å of its measured place, and every H within 0.32 Å. A measured place of H is often rough, above all where it was found with X-rays, which hardly see H and put it too near the atom that it is bonded to."], "notes_on_the_results": {"notes": ["DFT reaches this structure both by itself and after a learned potential has taken the relaxation's first steps. No distortion of lower symmetry was looked for, except any that an order of spins or orbitals brings, so the crystal may be unstable against one.", "Its volume ends 6% smaller than in the measured structure from which it began. The calculation leaves out thermal and zero-point expansion.", "The strongest bonds, judged by their lengths, form separate C₇H₅O₃SCl₂ and C₂H₄N₃ groups, and the shortest contact between those is H–O at 1.72 Å. Between atoms other than H it is O–N at 2.66 Å.", "No moments survive from a start with parallel spins.", "The band gap is indirect, from the zone-boundary point k = (−0.5, 0.5, 0.5) to the zone-boundary point k = (0, 0, 0.5). The least direct gap lies at the zone-boundary point k = (−0.5, 0.5, 0.5). Here k is in the reciprocal axes of the conventional cell."]}, "run_times": {"relaxation_and_ground_state": ["The learned potential PET-MAD, first guess at the structure, which DFT may not use (54 atoms): 41 s on 4 vCPUs (AMD EPYC).", "r²SCAN+rVV10 single point, 2 runs (54 atoms, 18 k-points, spin-polarised): 14 to 15 s each on 16 vCPUs (AMD EPYC).", "r²SCAN+rVV10 relaxation, 5 runs (54 atoms): from 11 s (20 k-points, 2 steps) to 46 s (18 k-points, 16 steps) on 16 vCPUs (AMD EPYC), summing to 2.0 min.", "r²SCAN+rVV10 single point with band energies, 2 runs (54 atoms, 20 k-points): 15 s (bands at 31 k-points) and 47 s (bands at 82 k-points) on 16 vCPUs (AMD EPYC).", "Together these used 59 vCPU-minutes."]}}